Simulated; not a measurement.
{"formula": "LiYbP4O12", "space_group": "C2/c", "property": "band gap and magnetic moments under pressure", "method": {"name": "r²SCAN, from cells of slightly less and more volume with the shape and atoms relaxed, at 0 K", "program": "dft", "known_error": "In our tests of r²SCAN on nine mostly stiff crystals without moments, the gap's dE/d ln V was on average 1.0 eV from the measured one and its dE/dP 7 meV per GPa, though a soft crystal's error per GPa can be many times that, and those tests say nothing of a magnet's slopes."}, "notes": ["The slopes leave out spin–orbit coupling, which can change them.", "The remaining notes are on the crystal's structure and ground state.", "r²SCAN binds trivalent Yb too weakly, by about 0.6 eV for each Yb atom beyond its usual error, and divalent YbCl₂ by 0.4, in our tests against measurement. It also puts Yb's filled 4f levels too high, which narrows the gap of a compound of divalent Yb or closes it.", "Beside the open 4f shell of trivalent Ce, Eu or Yb, the gap in r²SCAN usually opens at the 4f levels, and was 4 to 8 times too narrow in our tests on five oxides.", "With spin–orbit coupling a gap in r²SCAN is usually too narrow, so it needn't be nearer the real one than the gap without.", "r²SCAN can choose the wrong magnetic order, or give one to a crystal that really has none."], "caution": "Some of these results are doubtful; see the notes after them.", "values": {"gap_slope_with_pressure_meV_per_GPa": 24.9, "gap_slope_with_log_volume_eV": -1.46, "least_direct_gap_slope_with_log_volume_eV": -1.45, "log_moment_slope_with_log_volume": 0.01, "hydrostatic_bulk_modulus_GPa": 58.9}, "structure": {"cell": {"a": 16.169, "b": 7.014, "c": 9.499, "beta": 125.98}, "sites": [["Li", "4e", 0, 0.2067, 0.25], ["Yb", "4e", 0, 0.702, 0.25], ["P", "8f", 0.1365, 0.0528, 0.1573], ["P", "8f", 0.1454, 0.3496, 0.5969], ["O", "8f", 0.0642, 0.0039, 0.2018], ["O", "8f", 0.0693, 0.4178, 0.4156], ["O", "8f", 0.1122, 0.2172, 0.0398], ["O", "8f", 0.1269, 0.3807, 0.7311], ["O", "8f", 0.1557, 0.1254, 0.5765], ["O", "8f", 0.2451, 0.0783, 0.3406]], "relaxed_in": "r²SCAN", "starting_structure": "a measured one from the Crystallography Open Database"}, "ground_state": {"method": "r²SCAN", "program": "dft", "energy_above_hull_meV_per_atom": 0, "band_gap_eV": 1.08, "band_gap_with_spin_orbit_eV": 0.84, "magnetic_order": "ferromagnetic", "kind_of_order_is_decided_in_this_method": false}, "notes_on_the_results": {"notes": ["With 2% less and more volume (steps of 0.02 in ln V), and the shape and atoms relaxed, in the same magnetic order, the pressure changes by +1.24 and −1.12 GPa, which is a bulk modulus of 58.9 GPa. Each 1% of volume changes a by 0.34%, b by 0.34% and c by 0.46%, and the angles too.", "The r²SCAN gap changes by +26 meV when squeezed and by −33 meV when stretched, so dE/d ln V is −1.46 eV and dE/dP is 24.9 meV per GPa.", "The gap stays direct, so the least direct gap has nearly the same slope.", "The integral of the spin density's size, which is 0.06 μB per atom, changes by −0.02% when squeezed and by +0.03% when stretched, so d ln m/d ln V is 0.01. The net moment doesn't change.", "Its elastic constants didn't settle whether the structure is mechanically stable, and these results are for it with its symmetry kept.", "The remaining notes are on the crystal's structure and ground state.", "The magnetic order is undecided, since the lowest states are too close to rank with confidence."]}, "run_times": {"this_property": ["r²SCAN relaxation in a fixed cell, 7 runs (36 atoms, 96 k-points, spin-polarised): from 3.6 min (4 steps) to 10 min (8 steps) on 16 vCPUs (AMD EPYC), summing to 44 min.", "r²SCAN single point with band energies, 3 runs (36 atoms, 96 k-points, bands at 53 k-points, spin-polarised): 43 to 54 s each on 16 vCPUs (AMD EPYC), summing to 2.5 min.", "Together these used 13 vCPU-hours."]}}